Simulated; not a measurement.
{"formula": "PbSe", "space_group": "Fm-3m", "property": "the electronic and static permittivities, Born charges and optical vibrations at Γ", "method": {"name": "the dielectric response, starting from the crystal as relaxed in PBE", "program": "our DFT code", "run_in": "PBE", "as_run": ["Our DFT code calculated the response to a field and the vibrations at Γ by perturbation theory in PBE, for the relaxed crystal."], "by_quantity": ["birefringence: PBE, of the electrons alone, at long wavelengths; in size", "refractive index: PBE, of the electrons alone, at long wavelengths"], "in_general": "Perturbation theory gives the electronic permittivity and, except in most magnets, the Born charges. Where it can't take the ground state's functional, another stands in. Harmonic vibrations give the ions' part. Against measurements, r²SCAN's electronic permittivity was typically 5% off (HSE06's 2%), at worst 31% high or 66% low, and the top frequency 3%. Across 120 crystals, r²SCAN's static permittivity was typically 4% off below 20, and 21% above. Our DFT code gives the electrons' response and force constants. A repeat uses VASP. Our own scripts take slopes where runs give only forces or Berry phases, impose symmetry and sum rules, find the modes, and apply Gonze and Lee's formulas."}, "notes": ["Our DFT code calculated the response to a field and the vibrations at Γ by perturbation theory in PBE, for the relaxed crystal."], "caution": "Some of these results are doubtful; see the notes after them.", "values": {"electronic_permittivity": 20.16, "static_permittivity": 369.8, "refractive_index": 4.49, "birefringence": 0, "lowest_optical_vibration_at_Γ_in_cm⁻¹": 31, "highest_vibration_at_Γ_without_the_longitudinal_shift_in_cm⁻¹": 31, "highest_vibration_at_Γ_with_the_longitudinal_shift_in_cm⁻¹": 132}, "structure": {"cell": {"a": 6.217}, "sites": [["Pb", "4a", 0, 0, 0], ["Se", "4b", 0.5, 0.5, 0.5]], "relaxed_in": "PBE", "starting_structure": "a measured one from the Crystallography Open Database"}, "notes_on_the_results": {"notes": ["Electronic permittivity ε∞, with the ions held: 20.16. Well below the gap and above the vibrations, the mean gives a refractive index of 4.490. In PBE, whose gaps are usually too narrow, the least direct gap is only 0.43 eV, and spin–orbit coupling is left out, so the index and the figures that follow from it may be far off.", "Born charges in e, as means over directions: Pb +4.82, Se −4.82.", "Static permittivity, with the ions free and the cell held: 370. The ions' part comes from the vibration at 31 cm⁻¹, whose kinetic energy is 72% Se and 28% Pb.", "Optical vibrations at Γ, without the longitudinal shift, in cm⁻¹: 31* (×3). Those marked * are infrared-active. With the field that a long polar wave brings, the highest frequency in any direction is 132 cm⁻¹."], "on_the_method": {"caveats": ["In PBE, whose gaps are usually too narrow, the least direct gap is only 0.43 eV, and spin–orbit coupling is left out, so the index and the figures that follow from it may be far off."]}}, "run_times": {"this_calculation": ["Our DFT code, PBE DFPT Γ-point phonons, permittivity and Born charges with their ground state (2 atoms, 9×9×9 k-mesh, 12×12×12 non-uniform k-mesh for the field's response in a reduced basis): 25 s on 4 vCPUs (Intel Xeon).", "Our DFT code, PBE DFPT Γ-point phonons with their ground state (2 atoms, 14×14×14 k-mesh): 18 s on 4 vCPUs (Intel Xeon).", "Together these used 2.9 vCPU-minutes."]}}